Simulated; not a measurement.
{"formula": "YAu2ZnAl", "space_group": "I-4m2", "property": "plasma frequency and Fermi velocity", "method": {"name": "r²SCAN", "program": "The DFT code and BoltzTraP2 26.3.1", "known_error": "In our tests on 28 metals, its plasma frequencies missed the measured ones by 13% in the median and were mostly too high, most of all in the magnets Fe and FeSn, at 1.7 and 2.6 times the measured."}, "notes": ["BoltzTraP2 interpolated the bands from 210 irreducible k-points. The sums over the Fermi surface are at 300 K, without spin–orbit coupling. The plasma frequency is Drude's, unscreened. All electrons are taken to have one mean free path λ, which isn't calculated. Correlations that make electrons heavier are left out."], "structure": {"cell": {"a": 3.973, "c": 12.303}, "sites": [["Y", "2a", 0, 0, 0], ["Au", "4e", 0, 0, 0.3883], ["Zn", "2c", 0, 0.5, 0.25], ["Al", "2d", 0, 0.5, 0.75]], "relaxed_in": "r²SCAN", "starting_structure": "a calculated one from the Alexandria database"}, "values": {"plasma_frequency_eV": 6.36, "rms_fermi_velocity_1e5_m_per_s": 8.02, "resistivity_times_mean_free_path_1e-16_ohm_m2": 10.1, "lowest_plasma_frequency_eV": 5.32, "highest_plasma_frequency_eV": 6.83, "resistivity_times_mean_free_path_along_best_axis_1e-16_ohm_m2": 8.78, "resistivity_times_mean_free_path_along_worst_axis_1e-16_ohm_m2": 14.6}, "ground_state": {"method": "r²SCAN", "program": "dft", "energy_above_hull_meV_per_atom": 29, "magnetic_order": "none"}, "notes_on_the_results": {"notes": ["The plasma frequency is 6.83 eV in the ab plane and 5.32 along c, with a root mean square of 6.36. On their own k-mesh, these sums have 0.47 states per eV and atom at the Fermi level.", "The resistivity times λ is 8.78 × 10⁻¹⁶ Ω m² in the ab plane and 14.6 along c, with a harmonic mean of 10.1."]}, "run_times": {"this_property": ["r²SCAN single point with band energies, 3 runs (5 atoms, 512 k-points): from 12 s (bands at 87 k-points) to 33 s (bands at 320 k-points) on 4 vCPUs (AMD EPYC), summing to 63 s.", "BoltzTraP2, band interpolation and Boltzmann transport, 2 runs (5 atoms, 5 bands): 11 s (87 irreducible k-points) and 15 s (210 irreducible k-points) on 4 vCPUs (AMD EPYC).", "Together these used 5.9 vCPU-minutes."]}}